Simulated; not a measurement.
{"formula": "Ba3Te2O9", "space_group": "P6_3/mmc", "property": "point defect", "of": {"defect": "C on O's site", "site": ["O", "6h", 0.8572, 0.7144, 0.25]}, "method": {"name": "DD-RSH-CAM supercell at one k-point, with the atoms held where r²SCAN left them after a search in PBEsol, and corrected for its size", "program": "VASP 6.6.1, with our DFT code for the band gap and the permittivities, and pydefect 0.10.1 for the correction", "known_error": "Four deep acceptors' levels were 0.4 to 1.2 eV deeper than measured."}, "notes": ["VASP then ran DD-RSH-CAM on seven of the defect's structures and on the perfect cell, with the atoms held. Those are the states that were stable in r²SCAN or might become so, and the hybrid hasn't tested any other charge. The valence-band top is the perfect cell's highest level, moved by r²SCAN's step from its k-point to the true top, and the gap of 6.3 eV is DD-RSH-CAM's by our DFT code. These values leave out spin–orbit coupling, which hardly changes the ground state's gap. DD-RSH-CAM's share of exact exchange falls from 100% at short range to 28% at long range, which is the inverse of the crystal's electronic permittivity, and is half way between at 0.3 Å.", "In our tests on nine oxides of Zn, Cd or main-group metals, DD-RSH-CAM's gap was always wider than the measured one, by 0.7 eV on average. So this gap may be too wide, and levels may lie nearer one edge or both than is given.", "The remaining notes are on the crystal's structure and ground state.", "The gap in r²SCAN is typically 20 to 30% too narrow, by our tests."], "caution": "Some of these results are doubtful; see the notes after them.", "values": {"host_band_gap_eV": 6.31, "stable_charges": null, "transition_levels": [{"charges": "+4/+2", "above_valence_band_eV": 3.02, "below_conduction_band_eV": 3.29}, {"charges": "+2/-1", "above_valence_band_eV": null, "below_conduction_band_eV": null}, {"charges": "-1/-2", "above_valence_band_eV": null, "below_conduction_band_eV": null}]}, "structure": {"cell": {"a": 5.88, "c": 14.359}, "sites": [["Ba", "2c", "1/3", "2/3", 0.25], ["Ba", "4f", "1/3", "2/3", 0.5608], ["Te", "4e", 0, 0, 0.1495], ["O", "6h", 0.8572, 0.7144, 0.25], ["O", "12k", 0.1634, 0.3268, 0.0911]], "relaxed_in": "r²SCAN", "starting_structure": "a measured one from the Crystallography Open Database"}, "ground_state": {"method": "r²SCAN", "program": "our DFT code", "energy_above_hull_meV_per_atom": 0, "magnetic_order": "none"}, "notes_on_the_results": {"notes": ["Charges from +4 to −2 were calculated, in a supercell of 84 atoms whose images lie 10.2 Å apart. There, at one mean-value k-point, away from Γ, VASP relaxed 27 defect structures with PBEsol, and then, with r²SCAN, the best at each charge that the defect held. A relaxation stops, often at its first step in the second functional, once it is predicted to gain under 4 meV more in the first or 8 meV in the second, and that gain is counted. One that runs out of steps may have up to 50 meV left. The size correction (after Kumagai and Oba) uses a static permittivity of 15.2 to 17.3 by axis. Of two sites it is on the one that is lowest at a charge of −2, by 0.97 eV in PBEsol. Its other charges were started only there, and on another site its levels may differ.", "The study in r²SCAN has these doubts. At a charge of −1, but for the move of the conduction-band bottom to HSE06's, electrons are bound hardly more deeply than in the perfect crystal, if at all, and may lie on the host. So that charge isn't counted. The closed shell at a charge of 0 came out unstable beside a stable open one, from whose structure it wasn't started. So a lower form or spin of it may have been missed, and its energy and levels aren't settled. Whether a charge more negative than 0 is stable isn't known, since that turns on an energy that this method can't give. The hybrid ran only on its structures, so a level beside a charge of 0 and −1 isn't settled here either.", "As the Fermi level rises through the gap, the defect's charge seems to go from +4 to +2, then −1, then −2. (+4/+2) lies 3.02 eV above the valence-band top and 3.29 eV below the conduction-band bottom. It takes more than one electron at once (negative U), and there the charge +3 lies 0.95 eV higher. (+2/−1) isn't settled, and came out 4.75 eV above the valence-band top and 1.56 eV below the conduction-band bottom. It takes more than one electron at once (negative U), and there the charge +1 lies 0.01 eV higher and 0 lies 0.31 eV higher. (−1/−2) isn't settled, and came out 5.71 eV above the valence-band top and 0.60 eV below the conduction-band bottom.", "Counting from the valence-band top, the study from r²SCAN's energies, in HSE06's gap of 4.5 eV, has (+4/+2) at 1.80 eV; (+2/+1) at 3.26 eV; (+1/−1) at 3.67 eV; (−1/−2) at 3.88 eV. That puts (+4/+2) 2.69 eV, (+2/+1) 1.23 eV, (+1/−1) 0.82 eV and (−1/−2) 0.61 eV below HSE06's conduction-band bottom. Not all of that study's levels are settled.", "At a charge of −2, it has 3 O at 1.37 Å and 1 Te at 2.16 Å, where O had 2 Te at 2.05 Å and 2 Ba at 2.95 Å (of which 2 Ba are now 4.46 to 4.49 Å away and 1 Te is now 2.90 Å away), and lies 3.1 Å off the site, and one Te atom has moved 1.2 Å off its site. At a charge of −1, with one unpaired electron and 59% of the atoms' spin on one Te, it has 3 O at 1.26 to 1.30 Å, where O had 2 Te at 2.05 Å and 2 Ba at 2.95 Å (of which 2 Ba are now 5.02 Å away and 2 Te are now 2.61 to 3.30 Å away), and lies 3.7 Å off the site, and 3 O atoms have moved 1.0 to 1.4 Å off their sites. At a charge of +2, it has 3 O at 1.27 to 1.30 Å, where O had 2 Te at 2.05 Å and 2 Ba at 2.95 Å (of which 2 Ba are now 4.70 Å away and 2 Te are now 2.62 to 3.20 Å away), and lies 3.4 Å off the site, and one Te atom has moved 1.5 Å away from the defect's site. At a charge of +4, it has 3 O at 1.25 to 1.38 Å, where O had 2 Te at 2.05 Å and 2 Ba at 2.95 Å (of which 2 Ba are now 4.42 Å away and 2 Te are now 2.71 to 3.00 Å away), and lies 3.1 Å off the site, and one Te atom has moved 1.9 Å away from the defect's site.", "At a charge of +2, DD-RSH-CAM leaves a force of 1.9 eV/Å, net of any in the perfect cell, on an atom, so that state might gain up to some tenths of an eV by relaxing.", "No charge more positive than +4 was calculated, though it may reach one, so a level may be missing. At a charge of −2, −1, +2 and +4 it has moved so far that it is really an interstitial beside a vacancy. Only the nearest neighbours are listed, so longer bonds may be left out."]}, "run_times": {"this_property": ["Our DFT code, r²SCAN DFPT permittivity and Born charges with their ground state (28 atoms, 32 k-points, further k-points of its own for the field's response): 25 s on 16 vCPUs (AMD EPYC).", "Our DFT code, RPA@r²SCAN dielectric matrix at one q-point with its ground state (28 atoms, 4 k-points, 1,793 empty bands, 150 eV screening cutoff): 84 s on 16 vCPUs (AMD EPYC).", "Our DFT code, DD-RSH-CAM single point (28 atoms, 32 k-points): 99 s on 16 vCPUs (AMD EPYC).", "Our DFT code, DD-RSH-CAM's screened stand-in single point with band energies (28 atoms, 32 k-points, bands at 1 k-point): 2.0 min on 16 vCPUs (AMD EPYC).", "Our DFT code, HSE06 single point with band energies (28 atoms, 32 k-points, bands at 1 k-point): 1.8 min on 16 vCPUs (AMD EPYC).", "Our DFT code, r²SCAN single point with band energies (28 atoms, 50 k-points, bands at 4 k-points): 19 s on 4 vCPUs (AMD EPYC).", "Our DFT code, r²SCAN DFPT Γ-point phonons, permittivity and Born charges with their ground state (28 atoms, 32 k-points, further k-points of its own for the field's response): 91 s on 16 vCPUs (AMD EPYC).", "pydefect, finite-size charge corrections, 33 runs: 2 to 3 s each on 4 vCPUs, summing to 79 s.", "Its runs, timed or not, include those on the perfect crystal, and the semilocal search for the defect's structures."]}}